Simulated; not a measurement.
{"formula": "BaCaZn2", "space_group": "P4/mmm", "property": "orbital make-up of the electronic states", "method": {"name": "r²SCAN, with Löwdin's projections of the states", "program": "our DFT code", "known_error": "In our tests on 61 crystals, our DFT code and VASP agreed within 0.05 eV on a centre and 1 point on a share nine times in ten, but another choice of orbitals often changes a share by 10 to 60% of itself, and typically moves a centre by 0.1 eV, or by 0.3 for an early metal's d and 0.7 for a metal's p."}, "notes": ["Our DFT code projects the states on free atoms' orbitals, made orthogonal by Löwdin's method, and our own script averages over energy, so counts and shares are approximate.", "A shell's centre is the mean energy of the middle 80% of its filled states, over all its element's atoms, and its marks are the means around their 10% and 90% points. Its count includes its share of the bonds, so a formally empty shell has one too.", "In our tests against measurement (in arXiv:1505.05245 and arXiv:2007.11150), r²SCAN put the d states of Zn and Cd 1.6 to 3.2 eV too high.", "Energies are from the Fermi level, and states are counted down to −17 eV. A shell may have gaps between its marks, so its centre is a mean and needn't be a level. Weight in a distant band can pull a mark far out, and the centre too.", "Densities of states are of both spins, and are converged to about 5%, except beside narrow peaks and in dips. Those at the Fermi level are averaged over about 0.1 eV, so beside a steep edge they take in its tail.", "The empty d shells of Ba and Ca are projected on for the shares, and not for the counts.", "The d shells of Ba and Ca are wide enough to take in part of the neighbours' states, so their weight at the Fermi level can be too high.", "These states are calculated without spin–orbit coupling, which would split Ba 5p."], "caution": "Some of these results are doubtful; see the notes after them.", "structure": {"cell": {"a": 3.9, "c": 7.587}, "sites": [["Ba", "1a", 0, 0, 0], ["Ca", "1b", 0, 0, 0.5], ["Zn", "2h", 0.5, 0.5, 0.3021]], "relaxed_in": "r²SCAN", "starting_structure": "a calculated one from the Alexandria database"}, "values": {"filled_shells": {"Ba 5p": {"electrons_per_atom": 6.0, "centre_eV": -14.07, "lower_mark_eV": -14.4, "upper_mark_eV": -13.7}, "Zn 3d": {"electrons_per_atom": 10.0, "centre_eV": -7.2, "lower_mark_eV": -7.3, "upper_mark_eV": -7.1}}, "states_at_the_fermi_level_per_eV_per_atom": 0.75, "mean_states_per_eV_per_atom_in_ranges_from_the_fermi_level": {"−1.5 to 0 eV": 0.6, "−0.3 to 0 eV": 0.88, "0 to 0.3 eV": 0.75, "0 to 1.5 eV": 0.67}, "shares_at_the_fermi_level_percent": {"Ba 5d": 32, "Ca 3d": 25, "the rest": 43}, "states_at_the_fermi_level_per_eV_per_atom_of_its_element": {"Ba 5d": 0.95, "Ca 3d": 0.75, "Zn 3d": 0.005}}, "ground_state": {"method": "r²SCAN", "program": "our DFT code", "energy_above_hull_meV_per_atom": 59, "magnetic_order": "none"}, "notes_on_the_results": {"notes": ["Within 1.5 eV of the Fermi level the density of states, per eV and atom and averaged over about 0.1 eV, is highest (1.03) at −0.30 eV. Within 1.5 eV of the Fermi level it is lowest (0.22) at the lower end of that range.", "The rest of the states lies in shells that aren't named, such as most elements' outer s, or in no orbital, as between the atoms. At the Fermi level it is so large that the named shells are a poor description. Most metals' empty p shells aren't projected on, so their neighbours' counts and shares take in part of that weight.", "The remaining notes are on the crystal's structure and ground state.", "The crystal's relaxation began in space group Pmmm with 4 atoms in the primitive cell, and ended within 0.03 Å of the higher symmetry of space group P4/mmm."]}, "run_times": {"this_property": ["Our DFT code, r²SCAN single point with density of states, 2 runs (4 atoms, 405 k-points, 2,601-point k-mesh for the density of states): 29 to 30 s each on 4 vCPUs (AMD EPYC).", "Of these, the runs added for the analysis of the shells (methods run: r²SCAN) used 2.0 vCPU-minutes.", "Of these, the runs added for the analysis of the Fermi level (methods run: r²SCAN) used 1.9 vCPU-minutes.", "A calculation may also rest on runs that weren't added for it."]}}